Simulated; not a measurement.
{"formula": "CsRb2KV2O7", "space_group": "C2/m", "property": "orbital make-up of the electronic states", "method": {"name": "r²SCAN, with Löwdin's projections of the states", "program": "our DFT code", "known_error": "In our tests on 61 crystals, our DFT code and VASP agreed within 0.05 eV on a centre and 1 point on a share nine times in ten, but another choice of orbitals often changes a share by 10 to 60% of itself, and typically moves a centre by 0.1 eV, or by 0.3 for an early metal's d and 0.7 for a metal's p."}, "notes": ["Our DFT code projects the states on free atoms' orbitals, made orthogonal by Löwdin's method, and our own script averages over energy, so counts and shares are approximate.", "A shell's centre is the mean energy of the middle 80% of its filled states, over all its element's atoms, and its marks are the means around their 10% and 90% points. Its count includes its share of the bonds, so a formally empty shell has one too.", "What a shell has below the lowest energy that is counted, as in the 2s bands of N, O and F, is left out, so its count can be short.", "Energies are from the valence-band top, and states are counted down to −12 eV, or −17 for Cs 5p, Rb 4p and K 3p. A shell may have gaps between its marks, so its centre is a mean and needn't be a level. Weight in a distant band can pull a mark far out, and the centre too.", "The shares of the highest filled and the lowest empty state are means over any states that are degenerate with them. Those within 0.3 eV can differ, since a flatter band nearby can outweigh that state.", "The rest of the states lies in shells that aren't named, such as most elements' outer s, or in no orbital, as between the atoms. Most metals' empty p shells aren't projected on, so their neighbours' counts and shares take in part of that weight.", "The empty d shell of Cs isn't projected on, so the other atoms' shares take in part of that weight.", "These states are calculated without spin–orbit coupling, which would split Cs 5p and Rb 4p.", "The remaining notes are on the crystal's structure and ground state.", "In a chromate or an alkali metal's vanadate, the gap in r²SCAN can be too wide, as four were by 15 to 23% in our tests."], "values": {"filled_shells": {"Cs 5p": {"electrons_per_atom": 5.9, "centre_eV": -6.4, "lower_mark_eV": -6.4, "upper_mark_eV": -5.4}, "Rb 4p": {"electrons_per_atom": 6.0, "centre_eV": -9.09, "lower_mark_eV": -9.2, "upper_mark_eV": -9.0}, "K 3p": {"electrons_per_atom": 6.0, "centre_eV": -11.81, "lower_mark_eV": -11.9, "upper_mark_eV": -11.7}, "V 3d": {"electrons_per_atom": 3.0, "centre_eV": -2.58, "lower_mark_eV": -3.6, "upper_mark_eV": -1.9}, "O 2p": {"electrons_per_atom": 4.9, "centre_eV": -1.54, "lower_mark_eV": -3.1, "upper_mark_eV": -0.2}}, "shares_within_0.3_eV_of_the_valence_band_top_percent": {"O 2p": 98, "the rest": 2}, "shares_within_0.3_eV_of_the_conduction_band_bottom_percent": {"V 3d": 68, "O 2p": 26, "the rest": 6}, "shares_of_the_highest_filled_state_percent": {"O 2p": 99, "the rest": 1}, "shares_of_the_lowest_empty_state_percent": {"V 3d": 67, "O 2p": 21, "the rest": 12}}, "structure": {"cell": {"a": 10.515, "b": 6.534, "c": 7.603, "beta": 102.73}, "sites": [["Cs", "2a", 0, 0, 0], ["Rb", "4i", 0.3284, 0, 0.7963], ["K", "2c", 0, 0, 0.5], ["V", "4i", 0.3599, 0, 0.3124], ["O", "2d", 0, 0.5, 0.5], ["O", "4i", 0.218, 0, 0.3803], ["O", "8j", 0.1275, 0.2892, 0.8101]], "relaxed_in": "r²SCAN", "starting_structure": "a calculated one from the Open Quantum Materials Database"}, "ground_state": {"method": "r²SCAN", "program": "our DFT code", "energy_above_hull_meV_per_atom": 26, "magnetic_order": "none"}, "notes_on_the_results": {"notes": ["The highest energy at which Cs 5p holds most of the states is −6.34 eV, and the next band begins 2.30 eV above that. The highest energy at which Rb 4p holds most of the states is −8.99 eV, and the next band begins 2.50 eV above that. The highest energy at which K 3p holds most of the states is −11.69 eV, and the next band begins 2.40 eV above that."]}, "run_times": {"this_property": ["Our DFT code, r²SCAN single point with density of states (13 atoms, 100 k-points, 800-point k-mesh for the density of states): 24 s on 16 vCPUs (AMD EPYC)."]}}